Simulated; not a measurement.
{"formula": "Ba2AlNbO6", "space_group": "R-3m", "property": "orbital make-up of the electronic states", "method": {"name": "r²SCAN, with Löwdin's projections of the states", "program": "our DFT code", "known_error": "In our tests on 61 crystals, our DFT code and VASP agreed within 0.05 eV on a centre and 1 point on a share nine times in ten, but another choice of orbitals often changes a share by 10 to 60% of itself, and typically moves a centre by 0.1 eV, or by 0.3 for an early metal's d and 0.7 for a metal's p."}, "notes": ["Our DFT code projects the states on free atoms' orbitals, made orthogonal by Löwdin's method, and our own script averages over energy, so counts and shares are approximate.", "A shell's centre is the mean energy of the middle 80% of its filled states, over all its element's atoms, and its marks are the means around their 10% and 90% points. Its count includes its share of the bonds, so a formally empty shell has one too.", "What a shell has below the lowest energy that is counted, as in the 2s bands of N, O and F, is left out, so its count can be short.", "Energies are from the valence-band top, and states are counted down to −12 eV, or −17 for Ba 5p. A shell may have gaps between its marks, so its centre is a mean and needn't be a level. Weight in a distant band can pull a mark far out, and the centre too.", "The shares of the highest filled and the lowest empty state are means over any states that are degenerate with them. Those within 0.3 eV can differ, since a flatter band nearby can outweigh that state.", "The rest of the states lies in shells that aren't named, such as most elements' outer s, or in no orbital, as between the atoms. Most metals' empty p shells aren't projected on, so their neighbours' counts and shares take in part of that weight.", "The empty d shell of Ba is projected on for the shares, and not for the counts.", "The d shell of Ba is wide enough to take in part of the neighbours' states, so its weight in the filled states can be too high.", "These states are calculated without spin–orbit coupling, which would split Ba 5p.", "The remaining notes are on the crystal's structure and ground state.", "In a wide-gap oxide of Ti, V, Nb, Ta, Mo or W, the gap in r²SCAN is typically 0 to 15% below the measured edge of absorption, by our tests."], "structure": {"cell": {"a": 5.757, "c": 28.102}, "sites": [["Ba", "6c", 0, 0, 0.1323], ["Ba", "6c", 0, 0, 0.2822], ["Al", "3a", 0, 0, 0], ["Al", "3b", 0, 0, 0.5], ["Nb", "6c", 0, 0, 0.4064], ["O", "18h", 0.1486, 0.8514, 0.4568], ["O", "18h", 0.163, 0.837, 0.0388]], "relaxed_in": "r²SCAN", "starting_structure": "a calculated one from the Alexandria database"}, "values": {"filled_shells": {"Ba 5p": {"electrons_per_atom": 5.9, "centre_eV": -10.66, "lower_mark_eV": -10.9, "upper_mark_eV": -9.3}, "Al 3p": {"electrons_per_atom": 0.6, "centre_eV": -3.87, "lower_mark_eV": -6.2, "upper_mark_eV": -2.1}, "Nb 4d": {"electrons_per_atom": 2.7, "centre_eV": -3.8, "lower_mark_eV": -5.7, "upper_mark_eV": -2.3}, "O 2p": {"electrons_per_atom": 5.1, "centre_eV": -2.24, "lower_mark_eV": -4.6, "upper_mark_eV": -0.6}}, "shares_within_0.3_eV_of_the_valence_band_top_percent": {"O 2p": 96, "Ba 5d": 2, "the rest": 2}, "shares_within_0.3_eV_of_the_conduction_band_bottom_percent": {"Nb 4d": 66, "O 2p": 18, "Ba 5d": 9, "the rest": 7}, "shares_of_the_highest_filled_state_percent": {"O 2p": 99, "the rest": 1}, "shares_of_the_lowest_empty_state_percent": {"Nb 4d": 65, "O 2p": 17, "Ba 5d": 11, "the rest": 8}}, "ground_state": {"method": "r²SCAN", "program": "our DFT code", "energy_above_hull_meV_per_atom": 37, "magnetic_order": "none"}, "notes_on_the_results": {"notes": ["The highest energy at which Ba 5p holds most of the states is −10.28 eV, and the next band begins 4.25 eV above that.", "The remaining notes are on the crystal's structure and ground state.", "Another structure of this formula, one built by analogy with a form of Sr₂AlNbO₆, in space group Fm-3m, lies 27 meV per atom below the crystal."]}, "run_times": {"this_property": ["Our DFT code, r²SCAN single point with density of states, 2 runs (20 atoms, 5×5×5 k-mesh, 12×12×12 k-mesh for the density of states): 34 s each on 16 vCPUs (AMD EPYC).", "Of these, the runs added for the analysis of the shells (methods run: r²SCAN) used 9.1 vCPU-minutes.", "Of these, the runs added for the analysis of the band edges (methods run: r²SCAN) used 9.1 vCPU-minutes.", "A calculation may also rest on runs that weren't added for it."]}}